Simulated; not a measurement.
{"formula": "ErTaO4", "space_group": "P2/c", "property": "refractive index and optical absorption", "method": {"name": "r²SCAN by independent particles, moved to HSE06's gap, without excitons, local fields, phonons or spin–orbit coupling", "program": "our DFT code"}, "notes": ["The 4f electrons of Er are held in the core, so every transition from or to them is missing, and the real crystal can absorb light below these onsets.", "The onsets share the error of HSE06's gap. In our tests on 35 oxides of early transition metals to which it gave over 4 eV, HSE06's gap was always wider than the measured one, mostly an edge of absorption, by 1.0 eV on average.", "Coordinates of k are in the reciprocal axes of the conventional cell.", "The remaining notes are on the crystal's structure and ground state.", "Er is calculated as trivalent, with its 4f electrons held in the core, so their moment and levels are left out. Its PAW file is pslibrary's, regenerated with an added f projector that was set by agreement with VASP.", "The gap in r²SCAN is usually too narrow, but the 4f levels that are left out, above all Pr's and Tb's, can really lie inside a wide gap, and make the real one narrower still.", "The ground state's values with spin–orbit coupling are our DFT code's without it, plus the changes that VASP finds in r²SCAN, since our DFT code can't add it with our PAW files that hold 4f electrons in the core."], "caution": "Some of these results are doubtful; see the notes after them.", "values": {"refractive_index_at_long_wavelengths": 2.04, "electronic_permittivity": 4.16, "refractive_index_at_589_nm": 2.07, "refractive_index_at_589_nm_by_polarisation": {"at 15° from c": 2.02, "along b": 2.05, "at 21° from a": 2.14}, "birefringence_at_long_wavelengths": 0.108, "birefringence_at_589_nm": 0.117, "abbe_number": 44, "onset_of_direct_absorption_at_1_per_μm_eV": 6.14, "onset_above_band_gap_eV": 0.44, "onset_of_direct_absorption_at_10_per_μm_eV": 6.37, "direct_absorption_at_589_nm_per_μm": 0, "efficiency_of_an_ideal_solar_cell_0.5_μm_thick_by_direct_absorption_percent": 0.0}, "structure": {"cell": {"a": 5.077, "b": 5.405, "c": 5.265, "beta": 96.34}, "sites": [["Er", "2e", 0, 0.2344, 0.25], ["Ta", "2f", 0.5, 0.6978, 0.25], ["O", "4g", 0.2495, 0.0802, 0.596], ["O", "4g", 0.2655, 0.4375, 0.9913]], "relaxed_in": "r²SCAN", "starting_structure": "a calculated one from the Materials Project"}, "ground_state": {"method": "r²SCAN", "program": "our DFT code", "energy_above_hull_meV_per_atom": 0, "magnetic_order_without_4f_moments": "none"}, "notes_on_the_results": {"notes": ["Every transition is moved up by 1.15 eV, which makes the least direct gap 6.13 eV, as in HSE06. The band gap in HSE06 is 5.71 eV, and without phonons nothing is absorbed between the two.", "The transition across r²SCAN's least direct gap, at a point near k = (0, 0.07, 0), is weak: its Kane energy 2|p|²/m is 0.06 eV, as a mean over polarisations. The first transition at that point whose mean Kane energy is 1 eV or more lies 0.86 eV higher.", "Some polarisation reaches 1 per μm at 6.13 eV, and at 6.27 eV all of them do, a spread of 0.14 eV. The first polarisation lies at 38° from c and the last at 45° from c, 84° apart.", "Up to 13 eV, the mean ε₂, smoothed, has peaks of 5.9 at 7.1 eV and 5.8 at 11.3 eV.", "Spin–orbit coupling, which is left out, narrows the least direct gap by an estimated 0.08 eV, and may move the onsets by as much."], "on_the_method": {"known_error": "We have no test with 4f electrons held in the core, and in our tests on 54 other crystals with direct gaps over 1.2 eV, it missed the refractive index measured below the gap by 3% on average."}}, "run_times": {"this_property": ["Our DFT code, HSE06 single point with band energies (12 atoms, 40 k-points, bands at 8 k-points): 71 s on 16 vCPUs (AMD EPYC).", "Our DFT code, r²SCAN single point with independent-particle optics, 2 runs (12 atoms, 126 k-points): 12 s (1 k-point for the optics, 42 empty bands) and 2.6 min (54 empty bands) on 4 vCPUs (AMD EPYC).", "Together these used 30 vCPU-minutes."]}}